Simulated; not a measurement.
{"formula": "Nb4V3Rh", "space_group": "P4/mmm", "property": "relaxed structure and formation energy", "method": {"name": "r²SCAN", "program": "dft", "known_error": "On magnetic metals in our tests, it missed measured formation enthalpies by 0.08 eV per atom and volumes by 2% on average. Its competing phases and elements may have used any of our builds. Put on one zero, their energies agreed within 0.13 meV per atom in nine of ten, but about one magnetic run in fifty ended in another state."}, "notes": ["A learned potential took the relaxation's first steps, and DFT finished it. No distortion of lower symmetry was looked for, except any that an order of spins or orbitals brings, so the crystal may be unstable against one.", "The hull is built from a list of measured and predicted phases of these elements, in the same method. Most of those were relaxed by a learned potential and then loosely by DFT, which in a few left the potential's cell as it was.", "In our tests the cohesive energies of 22 transition metals missed by 0.4 eV per atom on average, and a compound carries its elements' errors in proportion.", "The states at the Fermi level are averaged over about 0.1 eV.", "A label such as V1 counts that element's sites, in the structure's order.", "The formation energy is relative to bcc Nb, bcc V and fcc Rh.", "Our list of phases has no other structure of this formula, so none was compared."], "caution": "Some of these results are doubtful; see the notes after them.", "structure": {"cell": {"a": 4.451, "c": 6.337}, "sites": [["Nb", "4i", 0, 0.5, 0.2455], ["V", "1a", 0, 0, 0], ["V", "1b", 0, 0, 0.5], ["V", "1c", 0.5, 0.5, 0], ["Rh", "1d", 0.5, 0.5, 0.5]], "relaxed_in": "r²SCAN", "before_relaxation": {"source": "a calculated one from the Alexandria database", "space_group": "P4/mmm", "cell": {"a": 4.472, "c": 6.366}, "sites": [["Nb", "4i", 0, 0.5, 0.2458], ["V", "1a", 0, 0, 0], ["V", "1b", 0, 0, 0.5], ["V", "1c", 0.5, 0.5, 0], ["Rh", "1d", 0.5, 0.5, 0.5]]}}, "values": {"formation_energy_eV_per_atom": -0.137, "energy_above_hull_meV_per_atom": 58, "cohesive_energy_eV_per_atom": 5.79, "band_gap_eV": 0.0, "states_at_fermi_level_per_eV_per_atom": 0.88, "unenhanced_sommerfeld_coefficient_mJ_per_K2_per_mol_of_atoms": 2.08, "density_g_per_cm3": 8.3, "volume_Å3_per_atom": 15.69, "magnetic_order": "antiferromagnetic", "kind_of_order_is_decided_in_this_method": false, "net_moment_μB_per_formula_unit": 0.0, "dimensions_of_bonding": 3, "is_polar": false, "nearest_neighbours_Å": {"Nb–V": 2.72, "Nb–Rh": 2.75}, "neighbours": {"Nb": "6 V (4 at 2.72 and 2 at 2.75 Å), 2 Rh at 2.75 Å and 6 Nb (1 at 3.11, 4 at 3.15 and 1 at 3.23 Å)", "V1": "8 Nb at 2.72 Å and 6 V (4 at 3.15 and 2 at 3.17 Å)", "V2": "8 Nb at 2.75 Å, 4 Rh at 3.15 Å and 2 V at 3.17 Å", "V3": "8 Nb at 2.72 Å, 4 V at 3.15 Å and 2 Rh at 3.17 Å", "Rh": "8 Nb at 2.75 Å and 6 V (4 at 3.15 and 2 at 3.17 Å)"}, "lowest_mixture_of_other_formulas": [{"formula": "Nb2V3Rh", "space_group": "P6_3/mmc", "share_of_atoms": 0.55, "formation_energy_eV_per_atom": -0.252, "structure_is_by_analogy": true}, {"formula": "Nb8Rh", "space_group": "I4/mmm", "share_of_atoms": 0.3, "formation_energy_eV_per_atom": -0.157, "structure_is_from": "OQMD"}, {"formula": "NbV2", "space_group": "P6_3/mmc", "share_of_atoms": 0.15, "formation_energy_eV_per_atom": -0.063, "structure_is_by_analogy": true}], "energy_above_that_mixture_meV_per_atom": 58}, "notes_on_the_results": {"notes": ["The magnetic order is undecided, since the lowest states are too close to rank with confidence. DFT often gives a metal weak moments that the real one lacks, so this one's may not be real."]}, "run_times": {"relaxation_and_ground_state": ["The learned potential PET-OMat, first guess at the structure, which DFT may not use (8 atoms): 5 s on 4 vCPUs (AMD EPYC).", "r²SCAN single point, 12 runs: from 10 s (8 atoms, 256 k-points, light settings) to 71 s (16 atoms, 128 k-points, spin-polarised, light settings) on 4 vCPUs (AMD EPYC), summing to 5.8 min.", "r²SCAN single point, 3 runs (16 atoms, spin-polarised): from 24 s to 30 s (both of those: 128 k-points, light settings) on 16 vCPUs (AMD EPYC), summing to 79 s.", "r²SCAN relaxation, 4 runs (8 atoms): from 7 s (294 k-points, spin-polarised, 4 steps) to 18 s (720 k-points, spin-polarised, 4 steps) on 16 vCPUs (AMD EPYC), summing to 50 s.", "r²SCAN single point (16 atoms, 128 k-points, spin-polarised, light settings): 57 s on 16 vCPUs (AMD EPYC).", "r²SCAN single point with band energies (16 atoms, 384 k-points, bands at 111 k-points, spin-polarised): 49 s on 16 vCPUs (AMD EPYC).", "Together these used 86 vCPU-minutes."]}}